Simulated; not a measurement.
{"formula": "GdCd2", "space_group": "P6/mmm", "property": "surface energy and work function", "of": {"face": "(1 0 -1 0)", "termination": "Cd, with Gd at 1.43 Å beneath it as cut"}, "method": {"name": "r²SCAN on a slab", "program": "dft", "known_error": "In our r²SCAN tests on four faces of Fe and Ni, work functions were 0.25 to 1.0 eV too low, and Fe's mean surface energy matched measurement; other magnets' are untested."}, "notes": ["The slab was started in the crystal's magnetic order, and no other was tried at the face.", "The surface stress is rough: in our test on one face of a metal, it went from 0.8 to 1.9 N/m with the mesh and the thickness.", "The moments are sizes, for each element's outermost atoms, however deep those lie. Each is within a sphere whose radius is about 0.4 of its atom's shortest bond, so a change in that bond at the face changes the value by that alone.", "The cut breaks 23.3 Gd–Cd (3.35 Å) and 11.6 Cd–Cd (2.86 Å) bonds per nm², for the two new faces together.", "The slab is bare and stoichiometric. A learned potential (PET-OMat, with Tb for Gd) chose its cut and starting positions, from which r²SCAN relaxed it. A reconstruction may have been missed, and no other thickness was tried.", "The remaining notes are on the crystal's structure and ground state.", "r²SCAN can choose the wrong magnetic order in a metal."], "values": {"surface_energy_J_per_m2": 1.18, "work_function_eV": 4.22, "tensile_surface_stress_averaged_over_directions_N_per_m": 0.9, "outer_atoms_move_out_from_slab_middle_A": {"Cd": 0.04}, "moment_within_spheres_of_topmost_atoms_μB": {"Gd": 7.53}, "their_moment_within_spheres_in_the_crystal_μB": {"Gd": 7.36}}, "structure": {"cell": {"a": 4.962, "c": 3.464}, "sites": [["Gd", "1a", 0, 0, 0], ["Cd", "2d", "1/3", "2/3", 0.5]], "relaxed_in": "r²SCAN", "starting_structure": "a calculated one from the Materials Project", "slab": {"atoms": 12, "thickness_A": 17.2, "surface_cell": {"a": 3.46, "b": 4.96, "gamma": 90.0}}}, "ground_state": {"method": "r²SCAN", "program": "dft", "energy_above_hull_meV_per_atom": 0, "magnetic_order": "ferromagnetic"}, "run_times": {"this_property": ["The learned potential PET-OMat, first guess at the structure, which DFT may not use (3 atoms): 9 s on 4 vCPUs (AMD EPYC).", "The learned potential PET-OMat, screening and relaxations of candidate slabs, 3 runs (at most 96 atoms): from 21 s (1 face) to 95 s (11 faces) on 16 vCPUs (AMD EPYC), summing to 2.5 min.", "r²SCAN relaxation in a fixed cell, 4 runs (spin-polarised, cell with vacuum): from 21 s (12 atoms, 64 k-points, 4 steps) to 86 s (24 atoms, 40 k-points, 5 steps) on 16 vCPUs (AMD EPYC), summing to 3.0 min.", "r²SCAN single point, 4 runs (spin-polarised): from 25 s (6 atoms, 1,463 k-points) to 97 s (24 atoms, 77 k-points, cell with vacuum) on 16 vCPUs (AMD EPYC), summing to 3.6 min.", "r²SCAN single point, 4 runs (spin-polarised): from 18 s (3 atoms, 2,299 k-points) to 76 s (12 atoms, 121 k-points, cell with vacuum) on 4 vCPUs (AMD EPYC), summing to 3.8 min.", "Together these used 2.7 vCPU-hours.", "These runs were for 4 cuts of its faces together."]}}